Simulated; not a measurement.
{"material": "amorphous Si₇₀Al₃₀ oxynitride with 20% N", "family": "silicate glasses and oxynitrides", "design": {"base": "Si", "second": "Al", "second_percent": 30, "third": null, "third_percent": 0, "fourth": null, "fourth_percent": 0, "nitrogen": 20}, "nominal_atomic_percent": {"Al": 11.19, "N": 12.54, "O": 50.17, "Si": 26.1}, "method": "One cell of this glass, which learned potentials quenched from the melt and DFT then relaxed. One cell's values scatter about the glass's. Springs kept the hot anions from pairing. So fast a quench leaves more disorder than a real glass has, and the composition may really crystallise or unmix. VASP then calculated the cells in r²SCAN+rVV10 at one k-point, without spin. A cell counts as relaxed if no force is over 0.15 eV/Å. A learned potential proposes how the ions follow a strain or a field, and directions in which it slides are pinned. That can leave one cell's modulus a fifth too high. The moduli are Voigt's averages, an upper bound. Neighbours are counted within 1.32 times the cation's usual distance to its three nearest anions, and their means are over the cations. The mean bond length averages each kind of bond's median. The formation energy is from the elements' crystals and molecules, whose runs had their own cutoff and k-meshes, with no correction. The electrons' responses are plain r²SCAN's. The spectrum is of independent electrons on a finer mesh, with the empty bands raised by HSE06's shift. Tauc's line is fitted where α is 30,000 to 200,000 per cm, and no gap is given where it ends well below the cells' lowest transitions. The index is at 633 nm, from ε∞ in a finite field, with that spectrum's dispersion.", "check_against_measurements": {"summary": "Against measurements on dense films and bulk glasses of oxides and oxynitrides, this method's mean error, and its root-mean-square error in a change, were: density 1% low and 5% (45 cases); Young's modulus 18% low and 21% (29 cases); index 1% high and 3% (34 cases); dielectric constant κ 3% low and 37% (76 cases); Tauc gap 13% low and 23% (31 cases, and 1 with no value). Over amorphous materials of all sorts, they were 1% high and 2% for 50 bond lengths, and 1% high and 13% for 53 coordination numbers. No formation energy or thermal conductivity was compared.", "properties": {"density": {"bar": "met", "least_change_taken_as_resolved": "12%"}, "Young's modulus": {"bar": "missed, with an error in a change of 21% (23% among films), against a bar of 11% and 64% for predicting no change", "least_change_taken_as_resolved": "26%"}, "refractive index": {"bar": "missed, with an error in a change of 4.1% among films, against a bar of 3.5% and 19% for predicting no change", "least_change_taken_as_resolved": "7%"}, "dielectric constant κ": {"bar": "missed, with an error in a change of 37% (45% among films), against a bar of 15% and 90% for predicting no change", "least_change_taken_as_resolved": "57%"}, "Tauc gap": {"bar": "missed, with an error in a change of 23%, against a bar of 9% and 39% for predicting no change", "least_change_taken_as_resolved": "26%"}, "mean bond length": {"bar": "missed, with an error in a change of 2.7% among films, against a bar of 2% and 22% for predicting no change", "least_change_taken_as_resolved": "4%"}, "mean coordination number": {"bar": "missed, with an error in a change of 13% (15% among films), against a bar of 10% and 69% for predicting no change", "least_change_taken_as_resolved": "17%"}}}, "atoms_in_the_cell": {"Al": 11, "N": 13, "O": 51, "Si": 27}, "density_g_per_cm3": 2.47, "youngs_modulus_gpa": 91.673, "mean_coordination": 3.974, "mean_bond_length_angstrom": 1.69, "formation_energy_ev_per_atom": -2.555, "static_dielectric_constant": 5.245, "refractive_index": 1.599, "tauc_gap_ev": 5.44, "bulk_modulus_gpa": 65.348, "shear_modulus_gpa": 36.2, "electronic_dielectric_constant": 2.517, "hse06_gap_between_levels_at_gamma_ev": 4.851, "failures": [], "structure_from_the_learned_potential": {"cubic_cell_side_angstrom": 11.148, "positions_angstrom": {"Al": [[5.708, 3.274, 9.458], [9.933, 1.979, 4.332], [8.96, 0.271, 1.667], [7.946, 9.863, 5.991], [11.053, 9.089, 1.347], [1.844, 4.964, 5.673], [8.045, 7.584, 0.212], [6.875, 0.292, 10.319], [9.429, 2.254, 10.448], [5.637, 0.402, 8.035], [5.611, 6.847, 1.207]], "N": [[0.995, 8.648, 10.957], [8.919, 3.72, 0.469], [5.855, 10.174, 0.058], [2.882, 8.553, 4.447], [9.438, 10.544, 6.906], [7.127, 10.669, 8.674], [9.777, 7.927, 0.489], [4.704, 10.291, 7.085], [0.051, 6.767, 9.005], [1.781, 6.598, 6.497], [10.704, 10.906, 1.674], [2.338, 1.96, 8.683], [7.362, 10.699, 2.33]], "O": [[4.567, 7.689, 0.142], [2.631, 4.256, 2.398], [1.854, 10.506, 3.006], [9.539, 3.723, 4.155], [2.2, 0.173, 6.666], [4.677, 6.058, 2.394], [2.033, 8.429, 8.416], [0.067, 1.34, 7.509], [0.441, 9.732, 5.05], [9.581, 4.455, 9.132], [7.003, 4.041, 4.949], [4.324, 3.746, 8.535], [5.383, 8.571, 9.014], [2.27, 3.341, 11.108], [4.334, 7.474, 6.532], [0.585, 4.987, 4.48], [0.008, 2.233, 10.296], [8.758, 1.3, 3.215], [0.54, 8.283, 2.798], [7.823, 8.08, 9.69], [7.132, 5.963, 0.536], [4.382, 1.614, 6.916], [10.868, 8.272, 7.011], [5.756, 1.49, 9.457], [10.989, 5.491, 11.054], [8.41, 0.926, 11.146], [6.136, 3.618, 11.102], [1.14, 10.718, 9.132], [6.835, 8.164, 1.506], [1.869, 1.599, 1.828], [9.121, 5.943, 4.752], [3.366, 9.836, 10.193], [3.183, 5.774, 4.592], [7.048, 3.867, 8.525], [6.885, 8.656, 7.023], [3.943, 11.093, 4.623], [1.06, 4.234, 8.967], [9.052, 8.856, 5.102], [0.23, 3.544, 1.663], [8.97, 2.06, 8.494], [4.808, 9.604, 2.525], [9.248, 1.87, 5.905], [2.577, 3.602, 6.436], [4.713, 3.846, 3.81], [0.289, 1.402, 3.833], [8.923, 4.324, 6.743], [10.034, 5.587, 2.319], [6.99, 4.109, 2.369], [5.5, 8.957, 4.896], [6.243, 1.836, 3.569], [7.151, 11.14, 5.128]], "Si": [[0.937, 7.485, 7.679], [6.944, 9.002, 8.732], [5.272, 8.799, 6.517], [7.286, 0.598, 3.657], [0.824, 0.549, 2.561], [1.423, 2.86, 9.806], [4.753, 9.052, 10.456], [10.993, 7.496, 10.569], [6.196, 9.726, 1.651], [3.053, 7.229, 5.546], [1.438, 0.682, 8.009], [3.377, 2.856, 7.619], [1.809, 3.169, 1.507], [6.245, 3.435, 3.628], [3.742, 0.195, 6.206], [10.315, 9.362, 5.976], [1.363, 9.189, 3.832], [10.265, 4.552, 1.093], [8.549, 3.679, 8.151], [7.317, 4.296, 0.781], [4.251, 9.576, 4.036], [10.309, 5.238, 3.862], [1.884, 9.39, 9.729], [8.491, 4.516, 5.231], [9.679, 1.017, 7.188], [3.8, 5.024, 3.213], [10.995, 5.168, 9.403]]}}, "structure_relaxed_by_dft": {"cubic_cell_side_angstrom": 11.133, "positions_angstrom": {"Al": [[5.695, 3.272, 9.458], [9.916, 1.97, 4.336], [8.948, 0.273, 1.673], [7.951, 9.86, 6.034], [11.048, 9.098, 1.353], [1.827, 4.957, 5.658], [8.034, 7.544, 0.214], [6.877, 0.286, 10.29], [9.422, 2.224, 10.433], [5.629, 0.403, 8.013], [5.593, 6.828, 1.196]], "N": [[0.979, 8.752, 10.913], [8.879, 3.666, 0.467], [5.867, 10.15, 0.045], [2.882, 8.534, 4.442], [9.459, 10.545, 6.928], [7.116, 10.634, 8.648], [9.766, 7.936, 0.471], [4.698, 10.275, 7.055], [0.084, 6.773, 9.028], [1.792, 6.586, 6.502], [10.691, 10.899, 1.7], [2.356, 1.977, 8.657], [7.357, 10.671, 2.335]], "O": [[4.548, 7.698, 0.151], [2.585, 4.25, 2.413], [1.86, 10.478, 3.016], [9.519, 3.71, 4.168], [2.207, 0.226, 6.598], [4.656, 6.042, 2.383], [2.068, 8.431, 8.414], [0.078, 1.413, 7.449], [0.445, 9.696, 5.051], [9.588, 4.486, 9.113], [6.965, 4.005, 4.967], [4.335, 3.765, 8.509], [5.359, 8.55, 8.996], [2.25, 3.334, 11.107], [4.356, 7.44, 6.508], [0.55, 5.026, 4.484], [0.012, 2.223, 10.261], [8.746, 1.291, 3.218], [0.546, 8.253, 2.782], [7.8, 8.022, 9.668], [7.123, 5.934, 0.547], [4.401, 1.617, 6.902], [10.875, 8.273, 7.045], [5.774, 1.491, 9.427], [11.0, 5.367, 11.075], [8.405, 0.895, 11.124], [6.083, 3.606, 11.115], [1.141, 10.736, 9.04], [6.823, 8.14, 1.491], [1.892, 1.58, 1.855], [9.048, 5.933, 4.724], [3.378, 9.878, 10.166], [3.171, 5.76, 4.586], [7.054, 3.88, 8.568], [6.875, 8.633, 7.009], [3.966, 11.087, 4.586], [1.075, 4.247, 8.943], [9.041, 8.838, 5.138], [0.192, 3.461, 1.709], [8.963, 2.073, 8.49], [4.793, 9.578, 2.497], [9.196, 1.872, 5.899], [2.586, 3.59, 6.393], [4.683, 3.823, 3.792], [0.296, 1.391, 3.866], [8.902, 4.334, 6.741], [9.986, 5.549, 2.301], [6.981, 4.09, 2.388], [5.494, 8.94, 4.867], [6.227, 1.81, 3.576], [7.157, 11.113, 5.143]], "Si": [[0.972, 7.481, 7.687], [6.926, 8.967, 8.721], [5.269, 8.784, 6.489], [7.278, 0.578, 3.665], [0.829, 0.545, 2.583], [1.428, 2.867, 9.782], [4.743, 9.053, 10.439], [10.953, 7.646, 10.48], [6.193, 9.703, 1.641], [3.057, 7.21, 5.542], [1.443, 0.734, 7.941], [3.394, 2.871, 7.591], [1.785, 3.146, 1.52], [6.217, 3.408, 3.634], [3.757, 0.208, 6.168], [10.314, 9.352, 5.998], [1.362, 9.156, 3.829], [10.236, 4.482, 1.098], [8.547, 3.705, 8.161], [7.293, 4.262, 0.793], [4.242, 9.561, 4.011], [10.257, 5.235, 3.85], [1.9, 9.446, 9.686], [8.45, 4.5, 5.234], [9.671, 1.04, 7.184], [3.775, 5.009, 3.202], [11.004, 5.171, 9.442]]}}, "run_times": ["melt and quench on the learned potential PET-MAD-S 1.6 (with VASP's single points, to correct its pressure), 6 runs (99 to 102 atoms): 4,053 to 7,033 s each on 4 vCPUs (AMD EPYC).", "r²SCAN+rVV10 relaxation in VASP, 6 runs (99 to 102 atoms): 132 to 556 s each on 16 vCPUs (AMD EPYC, Intel Xeon).", "r²SCAN response to a field in VASP, 4 runs (99 to 102 atoms): 848 to 1,793 s each on 16 vCPUs (AMD EPYC, Intel Xeon).", "r²SCAN response to a field in VASP (again, by damped steps, as the Born charges had missed their sum rule), 2 runs (102 atoms): 1,173 to 4,031 s each on 16 vCPUs (AMD EPYC).", "r²SCAN+rVV10 force constants in VASP, 4 runs (99 to 102 atoms): 459 to 574 s each on 16 vCPUs (AMD EPYC, Intel Xeon).", "r²SCAN+rVV10 elastic constants in VASP, 6 runs (99 to 102 atoms): 558 to 1,113 s each on 16 vCPUs (AMD EPYC, Intel Xeon).", "HSE06 levels in VASP, 4 runs (99 to 102 atoms): 126 to 255 s each on 16 vCPUs (AMD EPYC).", "r²SCAN optical spectrum in VASP, 4 runs (99 to 102 atoms): 358 to 476 s each on 16 vCPUs (AMD EPYC, Intel Xeon)."]}